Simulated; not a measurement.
{"formula": "Ce2NpO6", "space_group": "P-3m1", "property": "orbital make-up of the electronic states", "method": {"name": "r²SCAN+U (U = 1 eV on Ce and 1 eV on Np), with Löwdin's projections of the states", "program": "dft", "known_error": "We haven't tested it with a U on an f shell, and without a U another choice of orbitals often changes a share by 10 to 60% of itself, and typically moves a centre by 0.1 eV, or by 0.3 for an early metal's d and 0.7 for a metal's p."}, "notes": ["The DFT code projects the states on free atoms' orbitals, made orthogonal by Löwdin's method, and our own script averages over energy, so counts and shares are approximate.", "A shell's centre is the mean energy of the middle 80% of its filled states, over all its element's atoms, and its marks are the means around their 10% and 90% points. Its count includes its share of the bonds, so a formally empty shell has one too.", "What a shell has below the lowest energy that is counted, as in the 2s bands of N, O and F, is left out, so its count can be short.", "Energies are from the valence-band top, and states are counted down to −12 eV. A shell may have gaps between its marks, so its centre is a mean and needn't be a level. Weight in a distant band can pull a mark far out, and the centre too.", "The U lowers the filled states of the shell that it acts on and raises the empty ones, so these figures depend on its size.", "In reality the 5f states of Np are much changed by spin–orbit coupling and by correlation, which are left out, so their figures are only a rough guide.", "The shares of the highest filled and the lowest empty state are means over any states that are degenerate with them. Those within 0.3 eV can differ, since a flatter band nearby can outweigh that state.", "The rest of the states lies in shells that aren't named, such as most elements' outer s, or in no orbital, as between the atoms. Most metals' empty p shells aren't projected on, so their neighbours' counts and shares take in part of that weight.", "The d shells of Ce and Np are wide enough to take in part of the neighbours' states, so their weight in the filled states can be too high.", "These states are calculated without spin–orbit coupling, which would split Ce 4f.", "The remaining notes are on the crystal's structure and ground state.", "The ground state's moments on neptunium are the spins alone, without the orbital moments that spin–orbit coupling brings. The real moments on neptunium, and their order, may be quite different, or they may vanish.", "In our tests on UO₂, CeO₂ and CeF₃, the gap in r²SCAN+U was about 1 to 3 eV too narrow (against the measured gaps in Chen and Kaltsoyannis, J. Phys. Chem. C 126, 11426, 2022; Lukens et al., Chemical Science, 2023; and Itoh et al., Journal of Luminescence, 2009).", "With spin–orbit coupling a gap in r²SCAN+U is usually too narrow, so it needn't be nearer the real one than the gap without.", "r²SCAN+U can choose the wrong magnetic order, or give one to a crystal that really has none."], "caution": "The crystal's structure or ground state is in some doubt; see the notes after the results.", "structure": {"cell": {"a": 3.847, "c": 9.411}, "sites": [["Ce", "2d", "1/3", "2/3", 0.3332], ["Np", "1a", 0, 0, 0], ["O", "2c", 0, 0, 0.2486], ["O", "2d", "1/3", "2/3", 0.0821], ["O", "2d", "1/3", "2/3", 0.5836]], "relaxed_in": "r²SCAN+U (U = 1 eV on Ce and 1 eV on Np)", "starting_structure": "a guess, made by putting other elements into another crystal's structure, and relaxing or resizing it with learned potentials"}, "values": {"filled_shells": {"Ce 5d": {"electrons_per_atom": 1.3, "centre_eV": -3.98, "lower_mark_eV": -4.9, "upper_mark_eV": -2.5}, "Ce 4f": {"electrons_per_atom": 0.8, "centre_eV": -2.41, "lower_mark_eV": -3.6, "upper_mark_eV": -1.5}, "Np 6d": {"electrons_per_atom": 1.3, "centre_eV": -4.12, "lower_mark_eV": -5.1, "upper_mark_eV": -2.6}, "Np 5f": {"electrons_per_atom": 3.7, "centre_eV": -1.0, "lower_mark_eV": -3.3, "upper_mark_eV": -0.2}, "O 2p": {"electrons_per_atom": 4.7, "centre_eV": -3.07, "lower_mark_eV": -4.6, "upper_mark_eV": -1.8}}, "shares_within_0.3_eV_of_the_valence_band_top_percent": {"Np 5f": 75, "O 2p": 19, "Ce 4f": 4, "Np 6d": 1, "Ce 5d": 1, "the rest": 1}, "shares_within_0.3_eV_of_the_conduction_band_bottom_percent": {"Ce 4f": 97, "O 2p": 1, "Np 5f": 1}, "shares_of_the_highest_filled_state_percent": {"Np 5f": 71, "O 2p": 23, "Ce 4f": 4, "Ce 5d": 1, "the rest": 2}, "shares_of_the_lowest_empty_state_percent": {"Ce 4f": 98, "Np 6d": 1, "O 2p": 1}, "other_spins_edge_below_the_valence_band_top_eV": 1.45, "other_spins_edge_above_the_conduction_band_bottom_eV": 0.04, "top_and_bottom_have_opposite_spins": false}, "ground_state": {"method": "r²SCAN+U", "program": "dft", "energy_above_hull_meV_per_atom": 0, "magnetic_order": "ferromagnetic", "kind_of_order_is_decided_in_this_method": false}, "notes_on_the_results": {"notes": ["The remaining notes are on the crystal's structure and ground state.", "The magnetic order is undecided, since the lowest states are too close to rank with confidence.", "The electrons with a U may settle in several states, and this is the lowest that a search found in this cell."]}, "run_times": {"this_property": ["r²SCAN+U single point with density of states (9 atoms, 243 k-points, 1,734-point k-mesh for the density of states, spin-polarised): 56 s on 16 vCPUs (Intel Xeon)."]}}